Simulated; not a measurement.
{"formula": "Mo8O23", "space_group": "P2/c", "property": "orbital make-up of the electronic states", "method": {"name": "r²SCAN+U (U = 2.7 eV on Mo), with Löwdin's projections of the states", "program": "our DFT code", "known_error": "In our tests on eleven compounds of Cr to Ni, VASP's U, which acts on other orbitals than our DFT code's, gave the d states 1 to 9 points more of the valence edge, in one made the lowest empty state another band's, and moved the d states' centre up by up to 0.4 eV and the anion's p down by up to 0.6 in the five where those were compared, while another choice of orbitals often changes a share by 10 to 60% of itself."}, "notes": ["Our DFT code projects the states on free atoms' orbitals, made orthogonal by Löwdin's method, and our own script averages over energy, so counts and shares are approximate.", "A shell's centre is the mean energy of the middle 80% of its filled states, over all its element's atoms, and its marks are the means around their 10% and 90% points. Its count includes its share of the bonds, so a formally empty shell has one too.", "What a shell has below the lowest energy that is counted, as in the 2s bands of N, O and F, is left out, so its count can be short.", "Energies are from the valence-band top, and states are counted down to −12 eV. A shell may have gaps between its marks, so its centre is a mean and needn't be a level. Weight in a distant band can pull a mark far out, and the centre too.", "The U lowers the filled states of the shell that it acts on and raises the empty ones, so these figures depend on its size.", "The shares of the highest filled and the lowest empty state are means over any states that are degenerate with them. Those within 0.3 eV can differ, since a flatter band nearby can outweigh that state.", "The rest of the states lies in shells that aren't named, such as most elements' outer s, or in no orbital, as between the atoms. Most metals' empty p shells aren't projected on, so their neighbours' counts and shares take in part of that weight.", "The remaining notes are on the crystal's structure and ground state.", "r²SCAN+U can choose the wrong magnetic order, or give one to a crystal that really has none."], "caution": "The crystal's structure or ground state is in some doubt; see the notes after the results.", "values": {"filled_shells": {"Mo 4d": {"electrons_per_atom": 3.3, "centre_eV": -5.78, "lower_mark_eV": -7.5, "upper_mark_eV": -3.2}, "O 2p": {"electrons_per_atom": 4.7, "centre_eV": -4.32, "lower_mark_eV": -6.9, "upper_mark_eV": -2.4}}, "shares_within_0.3_eV_of_the_valence_band_top_percent": {"Mo 4d": 66, "O 2p": 32, "the rest": 2}, "shares_within_0.3_eV_of_the_conduction_band_bottom_percent": {"Mo 4d": 72, "O 2p": 25, "the rest": 4}, "shares_of_the_highest_filled_state_percent": {"Mo 4d": 62, "O 2p": 35, "the rest": 2}, "shares_of_the_lowest_empty_state_percent": {"Mo 4d": 75, "O 2p": 22, "the rest": 4}}, "structure": {"cell": {"a": 13.435, "b": 4.057, "c": 17.023, "beta": 106.37}, "sites": [["Mo", "4g", 0.0653, 0.0851, 0.4179], ["Mo", "4g", 0.1836, 0.0825, 0.7455], ["Mo", "4g", 0.3156, 0.088, 0.0804], ["Mo", "4g", 0.445, 0.0913, 0.9029], ["O", "2a", 0, 0, 0], ["O", "4g", 0.0656, -0.0065, 0.1644], ["O", "4g", 0.0671, 0.4967, 0.9158], ["O", "4g", 0.1298, -0.007, 0.3297], ["O", "4g", 0.1917, 0.4975, 0.2454], ["O", "4g", 0.2006, -0.0033, 0.4969], ["O", "4g", 0.2627, 0.0148, 0.1646], ["O", "4g", 0.3205, 0.4917, 0.5776], ["O", "4g", 0.326, -0.0107, 0.3274], ["O", "4g", 0.4106, 0.0025, 0.0038], ["O", "4g", 0.4469, 0.4877, 0.4074], ["O", "4g", 0.4573, -0.0103, 0.1515]], "relaxed_in": "r²SCAN+U (U = 2.7 eV on Mo)", "starting_structure": "a measured one from the Crystallography Open Database"}, "ground_state": {"method": "r²SCAN+U", "program": "our DFT code", "energy_above_hull_meV_per_atom": 0, "magnetic_order": "antiferromagnetic"}, "notes_on_the_results": {"notes": ["The remaining notes are on the crystal's structure and ground state.", "Where a spin is spread over several atoms, as here, the gap in r²SCAN+U was mostly from a tenth to nearly all of HSE06's in our tests."]}, "run_times": {"this_property": ["Our DFT code, r²SCAN+U single point with density of states (62 atoms, 63 k-points, 280-point k-mesh for the density of states, spin-polarised): 64 min on 16 vCPUs (Intel Xeon)."]}}